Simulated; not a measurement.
{"formula": "BaSr2As2", "space_group": "P-3m1", "property": "point defect", "of": {"defect": "K on Ba's site"}, "method": {"name": "r²SCAN+rVV10 supercell at one k-point, searched from several starting structures in PBEsol, corrected for its size, and set against HSE06's band edges", "program": "VASP 6.6.1, with our DFT code for the band edges and the permittivity, and pydefect 0.10.1 for the correction", "known_error": "Twenty-four acceptors' levels were 0.26 eV from measured ones on average, and mostly too deep; formation energies were 0.5 eV off for Schottky and Frenkel pairs, nearly all in halides, and a like calculation of neutral oxygen vacancies was 0.8 eV off."}, "notes": ["Charges from +3 to −1 were calculated, in a supercell of 50 atoms whose images lie 11.9 Å apart. There, at one mean-value k-point, away from Γ, VASP relaxed 17 defect structures with PBEsol, and then, with r²SCAN+rVV10, the best at each charge that the defect held. A relaxation stops, often at its first step in the second functional, once it is predicted to gain under 4 meV more in the first or 8 meV in the second, and that gain is counted. One that runs out of steps may have up to 50 meV left. The size correction (after Kumagai and Oba) uses a static permittivity of 13.6 to 15.8 by axis.", "Only the nearest neighbours are listed, so longer bonds may be left out.", "The remaining notes are on the crystal's structure and ground state.", "The gap in r²SCAN+rVV10 is typically 20 to 30% too narrow, by our tests."], "caution": "Some of these results are doubtful; see the notes after them.", "values": {"stable_charges": null, "transition_levels": null, "formation_energy_with_fermi_level_at_valence_band_top_eV": null, "formation_energy_with_fermi_level_in_mid_gap_eV": null}, "structure": {"cell": {"a": 5.116, "c": 7.905}, "sites": [["Ba", "1a", 0, 0, 0], ["Sr", "2d", "1/3", "2/3", 0.3496], ["As", "2d", "1/3", "2/3", 0.7591]], "relaxed_in": "r²SCAN+rVV10", "starting_structure": "a calculated one from the Alexandria database"}, "ground_state": {"method": "r²SCAN+rVV10", "program": "our DFT code", "energy_above_hull_meV_per_atom": 2, "magnetic_order": "none"}, "notes_on_the_results": {"notes": ["The band edges are HSE06's, by our DFT code, 2.0 eV apart. Aligned by the mean electrostatic potential, HSE06's valence-band top lies 0.21 eV below r²SCAN+rVV10's, and its conduction-band bottom 0.15 eV above r²SCAN+rVV10's, whose gap is 1.67 eV with the supercell's settings. Unless it is said below, a deep level stays put while those edges move, so its depth changes by that edge's shift.", "The defect's levels aren't settled, since at a charge of +3 and +2 the whole cell rearranged. Started from the same rearrangement, the perfect supercell gains nothing that matters in PBEsol, so the rearrangement is the defect's own, and reaches too far for this cell.", "The study goes on without counting those runs of the defect, so none of the numbers below is settled. That leaves no calculated state at a charge of +3 and +2, though one there may be stable. It may lie far lower, so any formation energy below may be far too high, and any charge beyond those that were calculated is a guess. As the Fermi level rises through the gap, the defect's charge goes from 0 to −1. (0/−1) lies 0.33 eV above the valence-band top and 1.70 eV below the conduction-band bottom: its hole traps itself on a single As (one with 2 Ba, 1 K and 4 Sr neighbours), though it is at the point of spreading. That comes from the closed shell's own orbital, counted from the band edge, which avoids the self-interaction that spreads such a carrier. This level moves with that edge, so HSE06's shift is no part of its depth. In our tests a carrier that spreads this far over its neighbours came out 0.2 to 0.3 eV too deep in a cell of the usual size. So this acceptor may really be shallow.", "At a charge of −1, it has 6 As at 3.63 Å and 6 Sr at 3.92 to 3.99 Å, where Ba had 6 As at 3.51 Å and 6 Sr at 4.04 Å. At a charge of 0 the defect has the trapped hole. 41% of its orbital is on one As, with 18% in all on two more As, up to 4.9 Å away. The first As's 4 bonds to Sr, of 3.03 to 3.18 Å, lengthen by between 0.03 and 0.08 Å, its 2 bonds to Ba, of 3.49 Å, lengthen by 0.11 Å, and its bond to K, of 3.62 Å, lengthens by 0.09 Å.", "Formation energy, not settled: 0.77 eV with the Fermi level in mid-gap (1.45 eV at the valence-band top and −0.25 eV at the conduction-band bottom), under the conditions of growth that favour the defect most, with chemical potentials, counted from the elements at 0 K, of −0.24 eV for K and −1.16 eV for Ba, in equilibrium with solid Ba₃As₂ (structure by analogy), solid Ba₅As₄ (structure by analogy) and solid KBaAs (structure by analogy). Where the energy is below zero, the defect would form until it had moved the Fermi level. These energies put the crystal 2 meV per atom above its competing phases of other formulas, which is within the functional's error, so it is taken as level with them, which narrows the chemical potentials' range or fixes them.", "At a charge of 0 the defect can capture an electron from the conduction-band bottom, which frees 1.70 eV. Its luminescence isn't settled, since its levels aren't, so these numbers are only for information. The atoms then move, by 3.4 amu^½ Å in mass-weighted distance, and give 0.31 eV to phonons, so the emission peaks at 1.38 eV. Of that relaxation, 0.13 eV is the correction for the cell's size, mostly for the ions' polarisation beyond it. The motion and its forces are only those within the cell. By the forces that set off that motion, the phonons' mean energy is 17 meV, and so the Huang–Rhys factor is 18. That makes the band 0.17 eV wide at half its height in the cold, and 0.31 eV at 300 K. The two states' parabolas cross 1.5 eV up, which is the classical barrier to capture without light. Any error in HSE06's gap passes into these energies.", "At a charge of +3 and +2 at least one starting structure didn't settle, or rearranged the whole cell, and is left out.", "These further numbers aren't settled. States at a charge of +3 and +2 aren't counted, since the whole cell rearranged. If they are counted, then by r²SCAN+rVV10's own states, at +3, +2, +1, 0 and −1, without the trapped one, the uncounted state at a charge of +3 misses being stable by 0.29 eV, and the uncounted state at a charge of +2 misses being stable by 0.40 eV."]}, "run_times": {"this_property": ["Our DFT code, r²SCAN single point, 2 runs (5 atoms): 7 s (75 k-points) and 9 s (288 k-points) on 4 vCPUs (AMD EPYC).", "Our DFT code, r²SCAN single point with band energies, 4 runs (5 atoms, 75 k-points): from 8 s (bands at 21 k-points) to 12 s (bands at 61 k-points) on 4 vCPUs (AMD EPYC), summing to 38 s.", "Our DFT code, HSE06 single point with band energies (5 atoms, 75 k-points, bands at 3 k-points): 32 s on 16 vCPUs (AMD EPYC).", "Our DFT code, r²SCAN single point with band energies (5 atoms, 144 k-points, bands at 4 k-points): 6 s on 4 vCPUs (AMD EPYC).", "Our DFT code, r²SCAN DFPT Γ-point phonons, permittivity and Born charges with their ground state (5 atoms, 108 k-points, further k-points of its own for the field's response): 24 s on 16 vCPUs (AMD EPYC).", "pydefect, finite-size charge corrections, 21 runs: 2 to 4 s each on 4 vCPUs (Intel Xeon), summing to 48 s.", "Its runs, timed or not, include those on the perfect crystal, and any on an element, but not those behind its hull of competing phases."]}}